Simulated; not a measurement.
{"formula": "ScAl3N4", "space_group": "Cm", "property": "spin–orbit splittings at the band edges", "method": {"name": "r²SCAN with spin–orbit coupling", "program": "dft", "known_error": "In our tests on 11 semiconductors with no atom heavier than tellurium, r²SCAN's split-off energies were typically 5% under the measured ones (in Carrier and Wei, arXiv:cond-mat/0403409), while its gaps are usually too narrow, and its spin splittings have had only one test against measurement (Sakano et al., arXiv:1205.3005)."}, "notes": ["The bands, and so the gap, were made self-consistent with spin–orbit coupling, with no atom moved.", "Coordinates of k are in the reciprocal axes of the conventional cell.", "The remaining notes are on the crystal's structure and ground state.", "The gap in r²SCAN is typically 20 to 30% too narrow, by our tests."], "values": {"r²SCAN_gap_without_the_coupling_eV": 4.26, "r²SCAN_gap_with_the_coupling_eV": 4.26, "valence_top_at": "near k = (0.04, 0.46, −0.5)", "conduction_bottom_at": "Γ", "valence_spin_splitting_meV": 3, "conduction_spin_splitting_meV": 0, "conduction_spin_splitting_coefficient_α_eV_Å": "under 0.05"}, "structure": {"cell": {"a": 11.564, "b": 3.205, "c": 5.596, "beta": 118.94}, "sites": [["Sc", "2a", 0, 0, 0], ["Al", "2a", 0.2402, 0, 0.8994], ["Al", "2a", 0.4946, 0, 0.4882], ["Al", "2a", 0.7479, 0, 0.4151], ["N", "2a", 0.052, 0, 0.6956], ["N", "2a", 0.3007, 0, 0.2941], ["N", "2a", 0.5628, 0, 0.2479], ["N", "2a", 0.7946, 0, 0.7943]], "relaxed_in": "r²SCAN", "starting_structure": "an ordered model of a disordered alloy, made by putting other elements into a structure from the Materials Project or the Crystallography Open Database and relaxing it with the learned potential PET-OMat"}, "ground_state": {"method": "r²SCAN", "program": "dft", "energy_above_hull_meV_per_atom": 157, "magnetic_order": "none"}, "notes_on_the_results": {"notes": ["Without the coupling, neither edge is a threefold level that lies clear of the other bands, so no split-off energy is given.", "Spins at the valence edge: the band's two branches lie 3.0 meV apart. The edge is a valley away from the k-points at which time reversal makes them meet, so it has no linear coefficient.", "Spins at the conduction edge: the band's two branches lie within 1 meV of each other. Near Γ they have no splitting that is linear in k, or one with a coefficient under 0.05 eV Å."]}, "run_times": {"this_property": ["r²SCAN+SOC single point with band energies (8 atoms, 96 k-points, with a search for the band edges over many further k-points): 10 s on 16 vCPUs (AMD EPYC)."]}}